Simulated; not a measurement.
{"formula": "Cs2HgBr", "space_group": "Cmcm", "property": "optical response and colour of a metal", "method": {"name": "r²SCAN+rVV10", "program": "dft", "known_error": "In our tests on 21 metals, its reflectance near 633 nm missed the measured one by 4 percentage points in the median, but by 19 to 28 in copper, TiN and AuAl₂, and in an earlier test by 38 in VN."}, "notes": ["The spectrum is that of independent particles, without local fields or spin–orbit coupling. The free electrons' damping isn't calculated, but taken as 0.1 eV. The transitions between bands are smeared by 0.1 eV, and their lifetimes, which would smooth peaks and dips, are left out.", "A reflectance is a flat surface's at normal incidence, and the colour is that of its mirror reflection in daylight. They and ε are means over polarisations. The film is free-standing and has that mean ε, and the sunlight is AM1.5G. The sphere is far smaller than the wavelength, and a value for a range is a mean over photon energy. The dip is the lowest clear local minimum from 390 to 750 nm, and its place is only rough.", "The lowest plasmon is taken as the first energy at which ε₁ rises through zero with an ε₂ under 2, or under 5 if that zero is sharp. The strongest peak of energy loss can lie far higher."], "values": {"unscreened_plasma_energy_of_free_electrons_eV": 2.26, "least_unscreened_plasma_energy_over_polarisations_eV": 0.41, "polarisation_of_plasmon_and_onset": "along c", "lowest_plasmon_eV": 1.97, "interband_onset_eV": null, "width_of_clear_window_above_plasmon_eV": 1.07, "reflectance_percent": {"450 nm": 7, "550 nm": 10, "633 nm": 16, "650 nm": 17}, "permittivity_at_633_nm": {"ε1": 1.3, "ε2": 2.3}, "dip_in_reflectance": {"wavelength_nm": 500, "reflectance_percent": 5}, "interband_ε2": {"0.5 eV": 1.9, "0.75 eV": 2.3, "1 eV": 3.1, "1.25 eV": 3.1, "1.5 eV": 3.2, "2 eV": 2.2, "3 eV": 0.74, "5 eV": 1.3}, "colour_CIELAB": {"L*": 37, "a*": 12, "b*": 11, "C*": 17}, "sunlight_absorbed_by_an_opaque_piece_percent": 73, "daylight_through_a_10_nm_film_percent": 83, "width_of_hyperbolic_range_eV": 1.13, "absorption_of_a_small_sphere_in_water_um2_per_um3": {"400 to 700 nm": 10, "700 to 1350 nm": 23}, "mean_interband_ε2_from_800_to_2500_nm": 2.8}, "structure": {"cell": {"a": 5.207, "b": 29.098, "c": 5.078}, "sites": [["Cs", "4c", 0, 0.07, 0.25], ["Cs", "4c", 0, 0.3156, 0.25], ["Hg", "4c", 0, 0.4725, 0.25], ["Br", "4c", 0, 0.1931, 0.25]], "relaxed_in": "r²SCAN+rVV10", "starting_structure": "a calculated one from the Alexandria database"}, "ground_state": {"method": "r²SCAN+rVV10", "program": "dft", "energy_above_hull_meV_per_atom": 53, "magnetic_order": "none"}, "notes_on_the_results": {"notes": ["The free electrons' plasma energy is 2.26 eV (2.2 along a, 0.4 along b and 3.2 along c). The plasmon is given for light polarised along c, where the crystal conducts best. With the transitions between bands, the lowest plasmon lies at 1.97 eV, where that polarisation's ε₁ rises through zero and ε₂, with the free electrons' part, is 1.0. By axis, the lowest plasmons are: 1.77 eV (a zero at 0.76 eV is too damped) along a, none under 8 eV along b and 1.97 eV along c.", "Up to 8 eV, the mean ε₂ of the transitions between bands has local peaks of 3.4 at 1.4 eV, 3.2 at 3.3 eV, 1.8 at 5.9 eV and 1.9 at 7.3 eV. For light polarised along c, the ε₂ of the transitions between bands is already over 1 at 0.3 eV, the lowest energy that is looked at, so no onset is given. But it falls under 1 higher up. Counting only energies below 5 eV, it stays there longest from 1.79 eV, and that stretch ends at 3.04 eV. It stays under 1 from the plasmon up to 3.04 eV, which is a clear window of 1.07 eV.", "At 633 nm, by axis, ε is 0.82 + 1.1i along a, 3.3 + 4.7i along b and −0.04 + 1.0i along c. Depending on the polarisation, it reflects 6% along a, 23% along b and 18% along c, a contrast of 17 points.", "Between 0.5 and 5 eV, a small sphere of it in water absorbs with its most prominent peak at 1.52 eV, where its cross-section for each volume is 30 μm² per μm³ and ε is −2.2 + 2.0i for the polarisation that absorbs most. The sphere's plasmon needs ε₁ near −3.5 and a small ε₂.", "From 0.3 eV, the lowest energy that is looked at, to 1.43 eV the crystal is hyperbolic: ε₁ is negative for one polarisation and positive for another, and in both larger in size than ε₂. The loss matters least at 0.59 eV, where ε is −7.0 + 3.0i along a, 6.4 + 2.1i along b and −29 + 7.0i along c. Its upper end is set by the positive ε₁, and just beyond it ε is 5.2 + 5.2i along b."]}, "run_times": {"this_property": ["r²SCAN+rVV10 single point with independent-particle optics (8 atoms, 144 k-points, 72-point k-mesh for the optics, 145 bands, k·p interpolation between the k-points): 2.5 min on 4 vCPUs (Intel Xeon)."]}}